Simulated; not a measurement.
{"series": "A film of tetragonal (P4mm) KNbO₃ (001), 17 cation planes thick, at the polar bulk's lattice, between V(001) electrodes", "what_changes": "the film's endings", "about": "These values are gathered from the members' own records, and the series may have further members that aren't given here. A pair of members is compared in the methods that have both. The methods disagree on it if two put it in opposite orders, each by more than any stated margin, and it's otherwise too close to tell if one is within that margin. Signs are counted likewise. A percentage is null where the mean size is within the margin. Agreement between methods doesn't show that they're right.", "quantities": [{"quantity": "the upward polarisation in the film's middle, as a share of the bulk's at the same strain, after relaxing from the upward state", "methods_and_checks": ["Each is a shorted, periodic stack at 0 K, relaxed in r²SCAN+rVV10 in VASP from one domain, with interfaces that the learned potential PET-MAD proposed. The other methods are single points on that structure. The electrodes are strained onto the film, by amounts and in cells that can differ between members. An alloy is one ordered arrangement. A stack with an electrode of pure Fe, Co or Ni has collinear spin, and any other has no spin, even if it's magnetic. The barriers' changes on switching also miss our mark. Eight are a mean of 0.7 eV (130%) from measured ones, which is worse than guessing no change. SrRuO₃'s screening length on BaTiO₃ is 2.1 and 3.4 times two measured ones. An electrode twice as thick moved two stacks' changes by 0.05 eV (14 and 10%). Faces of nearly the same energy can have very different barriers, and the search can miss a lower one. Between HfO₂, Hf₀.₅Zr₀.₅O₂ and ZrO₂ on one electrode, beyond the usual shift between those films, 30% of the barriers differed by over 0.25 eV (14% of their mean), and the worst by 2.5 eV, which can reverse the change on switching. So such a difference may come from the face that was found, and not from the film or electrode."], "members": [{"member": "ending in KO", "note": "Polarised upwards: Its polar displacements reverse part of the way across, and point inwards on both sides, so its polarisation and field are only means over two opposed domains. It has doubts on the k-mesh and a rough line-up. ", "r²SCAN+rVV10": -0.01}, {"member": "ending in NbO₂", "note": "It has doubts on the k-mesh and spin. ", "r²SCAN+rVV10": 0.76}]}]}